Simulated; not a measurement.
{"formula": "LiBrF4", "space_group": "C2/c", "property": "spin–orbit splittings at the band edges", "method": {"name": "r²SCAN with spin–orbit coupling", "program": "dft", "known_error": "In our tests on 11 semiconductors with no atom heavier than tellurium, r²SCAN's split-off energies were typically 5% under the measured ones (in Carrier and Wei, arXiv:cond-mat/0403409), while its gaps are usually too narrow, and its spin splittings have had only one test against measurement (Sakano et al., arXiv:1205.3005)."}, "notes": ["The bands, and so the gap, were made self-consistent with spin–orbit coupling, with no atom moved.", "The crystal has an inversion, which with time reversal keeps every level twofold, so no band's spins are split.", "Coordinates of k are in the reciprocal axes of the conventional cell.", "The remaining notes are on the crystal's structure and ground state.", "The gap of a halide in r²SCAN is typically 25 to 35% too narrow, by our tests."], "caution": "The crystal's structure or ground state is in some doubt; see the notes after the results.", "structure": {"cell": {"a": 10.55, "b": 7.359, "c": 4.811, "beta": 115.98}, "sites": [["Li", "4e", 0, 0.13, 0.25], ["Br", "4c", 0.25, 0.25, 0], ["F", "8f", 0.1182, 0.0876, 0.697], ["F", "8f", 0.12, 0.3011, 0.1668]], "relaxed_in": "r²SCAN", "starting_structure": "a guess, made by putting other elements into another crystal's structure, and relaxing or resizing it with learned potentials"}, "values": {"r²SCAN_gap_without_the_coupling_eV": 3.56, "r²SCAN_gap_with_the_coupling_eV": 3.54, "valence_top_at": "zone-boundary point k = (1, 0, 0)", "conduction_bottom_at": "zone-boundary point k = (1, 0, 0)", "valence_spin_splitting_meV": 0, "valence_spin_splitting_coefficient_α_eV_Å": 0, "conduction_spin_splitting_meV": 0, "conduction_spin_splitting_coefficient_α_eV_Å": 0}, "ground_state": {"method": "r²SCAN", "program": "dft", "energy_above_hull_meV_per_atom": 0, "magnetic_order": "none"}, "notes_on_the_results": {"notes": ["Without the coupling, neither edge is a threefold level that lies clear of the other bands, so no split-off energy is given.", "The remaining notes are on the crystal's structure and ground state.", "Learned potentials relaxed some other structures of this formula and put them higher, and DFT didn't calculate them, so one may still be lower."]}, "run_times": {"this_property": ["r²SCAN+SOC single point with band energies (12 atoms, 72 k-points, with a search for the band edges over many further k-points): 7 s on 16 vCPUs (AMD EPYC)."]}}